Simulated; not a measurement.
{"material": "amorphous Lu₂O₃ on SiGe", "family": "amorphous insulators on silicon, germanium and other cubic channels", "design": {"channel": "SiGe", "host": "Lu", "guest": null, "share": 0.2, "nitrogen": 0}, "what": "one periodic stack of amorphous Lu₂O₃ and SiGe(001), with two interfaces", "formula": "Lu46Ge44O85Si44", "method": "A stack is periodic, with two abrupt interfaces on SiGe(001), and has no native oxide, interlayer, hydrogen or fixed charge. The insulator has just enough extra anions to take the electrons of the faces' cut bonds. The channel is an unstrained, ordered cell of eight atoms, and not a random alloy. The insulator was melted and quenched between the faces by the learned potential PET-MAD, with every mass set to 25 u, under restraints that keep the channel whole, its back bonds free of anions, the anions apart and the film unpolarised. Then r²SCAN relaxed it for up to about eight steps at one k-point, with the channel's inner planes held, and lined up the two sides by the potentials at their atoms. The insulator's edges are medians over 6 cells of the glass alone, which PET-MAD quenched and r²SCAN relaxed. They are from PBE0 with 1/ε∞ of exact exchange, in one snapshot of PET-MAD's zero-point and 300 K vibrations. The channel's edges are HSE06's at r²SCAN's lattice, with the valence edge raised as spin–orbit coupling raises r²SCAN's. The code is our DFT code, but for the channel's lattice and spin–orbit shift and the glass's ε∞, which are VASP's.", "check_against_measurements": {"summary": "This method failed its check, against internal photoemission from one group on 12 channels and photoemission from seven groups on silicon. Between channels, a change in the insulator's conduction edge over the channel's valence edge was 0.68 eV off (root mean square), where 0.5 was allowed and predicting no change gives 0.70. A change of insulator was 0.69 eV off for electrons, against 0.64, and 0.87 for holes, against 0.92. Without silica, both were about twice as far off as predicting no change. Against internal photoemission, the conduction edges of insulators other than silica lay 0.5 eV too low on silicon, on average, and 0.5 eV too high on germanium. Barriers for holes were 0.7 eV too high on average, and Al₂O₃'s and HfO₂'s on silicon 0.9 to 2.3 eV too high. Nine of the alloy channels weren't compared, SiGe among them. The channel's gap, which the barrier for electrons subtracts, is unchecked, as are the density, the permittivity and the bonds.", "properties": {}}, "caveats": ["The potential feels no long-range field, and it sets where the ions near the interface end up, and so the interface's dipole. Melting eight pairs again in r²SCAN moved their mean barriers by up to 0.7 eV, and the standard errors leave that out.", "A stack has a gap if r²SCAN gives it over 0.3 eV at its one k-point. The others are averaged in, and the mean is unsound if they are the majority.", "By our own rule, a cell is partly crystallised if its cations' strongest Bragg peak is over half a perfect crystal's. Glassy ones have 0.15 to 0.4 of it, and some lie between.", "The hybrid's gaps of these glasses can miss those of real films by about 2 eV either way. Silica's is 9.9 eV against a measured 8.9 (Afanas'ev and Stesmans, 2000)."], "this_stack": {"electron_barrier_ev": 1.929, "hole_barrier_ev": 2.684, "r2scan_gap_at_one_k_point_ev": 0.923}, "mean_of_all_stacks": {"electron_barrier_ev": 2.129, "hole_barrier_ev": 2.485, "percent_with_a_gap": 90.0}, "partly_crystallised": false, "strongest_bragg_peak_of_the_cations": 0.286, "mean_atom_of_the_channel_faces": {"bonds_to_insulator_anions": 2.062, "bonds_to_insulator_cations": 0.0, "bonds_along_the_face": 0.0, "share_with_under_four_bonds": 0.0}, "largest_force_left_ev_angstrom": 0.176, "quench_ps": 13.8, "structure_from_learned_potential": {"lattice_angstrom": [[11.106, 0.0, 0.0], [0.0, 11.106, 0.0], [0.0, 0.0, 30.644]], "sites_fractional": [["Si", 0.9633, 0.9419, 0.4789], ["Ge", 0.2487, 0.2637, 0.4478], ["Si", 0.0036, 0.4787, 0.4456], ["Ge", 0.2837, 0.7744, 0.4495], ["Si", 0.4997, 0.9843, 0.4571], ["Ge", 0.7754, 0.2945, 0.4554], ["Si", 0.4767, 0.4842, 0.4445], ["Ge", 0.7468, 0.7429, 0.453], ["Si", 0.1193, 0.3678, 0.3981], ["Ge", 0.3823, 0.1159, 0.4112], ["Si", 0.1125, 0.8882, 0.4149], ["Ge", 0.3837, 0.6322, 0.4007], ["Si", 0.6281, 0.3821, 0.4056], ["Ge", 0.8881, 0.1149, 0.419], ["Si", 0.6227, 0.8745, 0.4074], ["Ge", 0.8866, 0.6259, 0.408], ["Si", 0.992, 0.2372, 0.3622], ["Ge", 0.2437, 0.0005, 0.365], ["Si", 0.0099, 0.7553, 0.3643], ["Ge", 0.2474, 0.5038, 0.3598], ["Si", 0.5044, 0.2478, 0.364], ["Ge", 0.7517, 0.0071, 0.3659], ["Si", 0.5089, 0.7553, 0.3596], ["Ge", 0.7514, 0.5077, 0.3617], ["Si", 0.1223, 0.125, 0.3171], ["Ge", 0.3778, 0.375, 0.3171], ["Si", 0.1223, 0.625, 0.3171], ["Ge", 0.3778, 0.875, 0.3171], ["Si", 0.6223, 0.125, 0.3171], ["Ge", 0.8778, 0.375, 0.3171], ["Si", 0.6223, 0.625, 0.3171], ["Ge", 0.8778, 0.875, 0.3171], ["Si", 0.0027, 0.0, 0.2718], ["Ge", 0.2472, 0.25, 0.2718], ["Si", 0.0027, 0.5, 0.2718], ["Ge", 0.2472, 0.75, 0.2718], ["Si", 0.5027, 0.0, 0.2718], ["Ge", 0.7472, 0.25, 0.2718], ["Si", 0.5027, 0.5, 0.2718], ["Ge", 0.7472, 0.75, 0.2718], ["Si", 0.1223, 0.375, 0.2265], ["Ge", 0.3778, 0.125, 0.2265], ["Si", 0.1223, 0.875, 0.2265], ["Ge", 0.3778, 0.625, 0.2265], ["Si", 0.6223, 0.375, 0.2265], ["Ge", 0.8778, 0.125, 0.2265], ["Si", 0.6223, 0.875, 0.2265], ["Ge", 0.8778, 0.625, 0.2265], ["Si", 0.0027, 0.25, 0.1812], ["Ge", 0.2472, 0.0, 0.1812], ["Si", 0.0027, 0.75, 0.1812], ["Ge", 0.2472, 0.5, 0.1812], ["Si", 0.5027, 0.25, 0.1812], ["Ge", 0.7472, 0.0, 0.1812], ["Si", 0.5027, 0.75, 0.1812], ["Ge", 0.7472, 0.5, 0.1812], ["Si", 0.1223, 0.125, 0.1359], ["Ge", 0.3778, 0.375, 0.1359], ["Si", 0.1223, 0.625, 0.1359], ["Ge", 0.3778, 0.875, 0.1359], ["Si", 0.6223, 0.125, 0.1359], ["Ge", 0.8778, 0.375, 0.1359], ["Si", 0.6223, 0.625, 0.1359], ["Ge", 0.8778, 0.875, 0.1359], ["Si", 0.0017, 0.0006, 0.0891], ["Ge", 0.2464, 0.2515, 0.093], ["Si", 0.0035, 0.501, 0.0897], ["Ge", 0.2484, 0.7459, 0.0878], ["Si", 0.5074, 0.9977, 0.0896], ["Ge", 0.7493, 0.2466, 0.0878], ["Si", 0.5022, 0.4995, 0.0909], ["Ge", 0.7461, 0.7498, 0.0896], ["Si", 0.1241, 0.3718, 0.0464], ["Ge", 0.3866, 0.137, 0.0505], ["Si", 0.1156, 0.8692, 0.0435], ["Ge", 0.3821, 0.6183, 0.0425], ["Si", 0.6136, 0.3698, 0.0453], ["Ge", 0.886, 0.1284, 0.0399], ["Si", 0.6226, 0.8722, 0.0413], ["Ge", 0.8767, 0.6226, 0.0445], ["Si", 0.0308, 0.2417, 0.9956], ["Ge", 0.2407, 0.0238, 0.0109], ["Si", 0.9761, 0.7616, 0.9966], ["Ge", 0.2672, 0.4687, 0.9978], ["Si", 0.4816, 0.265, 0.9976], ["Ge", 0.7683, 0.9853, 0.9946], ["Si", 0.5278, 0.7181, 0.9981], ["Ge", 0.7304, 0.5024, 0.0002], ["O", 0.4708, 0.0058, 0.8838], ["O", 0.163, 0.4853, 0.569], ["O", 0.3162, 0.6384, 0.7655], ["O", 0.0688, 0.6361, 0.7617], ["O", 0.3992, 0.3614, 0.5527], ["O", 0.2748, 0.6794, 0.4977], ["Lu", 0.6454, 0.7762, 0.6168], ["O", 0.3555, 0.4607, 0.8298], ["O", 0.7879, 0.9456, 0.8543], ["O", 0.8095, 0.4724, 0.7126], ["Lu", 0.7835, 0.7496, 0.8395], ["O", 0.6228, 0.3737, 0.5905], ["O", 0.7756, 0.7894, 0.6831], ["O", 0.7556, 0.5974, 0.6181], ["O", 0.7494, 0.2246, 0.6624], ["O", 0.0064, 0.1142, 0.7224], ["O", 0.4808, 0.5375, 0.4936], ["Lu", 0.6128, 0.1291, 0.9007], ["O", 0.5833, 0.105, 0.8139], ["Lu", 0.2663, 0.2224, 0.5706], ["O", 0.1849, 0.9158, 0.789], ["O", 0.0346, 0.6031, 0.6569], ["O", 0.9331, 0.0354, 0.5195], ["O", 0.5415, 0.4598, 0.6733], ["Lu", 0.6926, 0.415, 0.8775], ["O", 0.5556, 0.6182, 0.579], ["O", 0.7816, 0.2384, 0.8684], ["Lu", 0.2043, 0.0955, 0.9148], ["O", 0.3773, 0.3561, 0.9784], ["Lu", 0.9703, 0.2411, 0.8763], ["O", 0.976, 0.0353, 0.6327], ["Lu", 0.9181, 0.6964, 0.6105], ["O", 0.2581, 0.2632, 0.7778], ["O", 0.8889, 0.8719, 0.978], ["Lu", 0.3907, 0.9664, 0.6904], ["Lu", 0.5978, 0.1201, 0.6338], ["O", 0.3468, 0.7703, 0.5755], ["O", 0.3227, 0.7768, 0.6923], ["O", 0.5576, 0.6272, 0.7435], ["O", 0.4656, 0.7551, 0.9538], ["Lu", 0.4617, 0.4724, 0.6079], ["O", 0.0801, 0.7898, 0.5887], ["Lu", 0.9185, 0.9245, 0.905], ["O", 0.7485, 0.0178, 0.9389], ["O", 0.5354, 0.9338, 0.6411], ["O", 0.0931, 0.5235, 0.4844], ["Lu", 0.7263, 0.4257, 0.6499], ["O", 0.5075, 0.9369, 0.747], ["Lu", 0.6088, 0.1341, 0.7456], ["Lu", 0.2895, 0.4741, 0.5126], ["Lu", 0.8852, 0.2062, 0.6112], ["O", 0.6193, 0.4997, 0.8207], ["O", 0.3731, 0.7809, 0.8479], ["Lu", 0.3511, 0.2689, 0.7137], ["O", 0.1403, 0.1427, 0.9837], ["O", 0.3144, 0.5721, 0.6382], ["Lu", 0.0941, 0.6818, 0.5305], ["O", 0.1944, 0.5016, 0.948], ["Lu", 0.9793, 0.5578, 0.822], ["O", 0.0173, 0.0807, 0.9069], ["Lu", 0.2341, 0.7533, 0.6295], ["Lu", 0.398, 0.5911, 0.704], ["Lu", 0.6455, 0.4434, 0.7553], ["Lu", 0.7984, 0.0983, 0.8111], ["Lu", 0.1817, 0.7786, 0.7415], ["O", 0.8294, 0.8737, 0.4765], ["O", 0.0296, 0.4235, 0.8747], ["Lu", 0.3749, 0.8672, 0.9131], ["O", 0.0081, 0.6871, 0.9535], ["Lu", 0.9192, 0.3055, 0.7307], ["O", 0.3156, 0.9968, 0.9613], ["Lu", 0.0735, 0.9833, 0.5685], ["Lu", 0.4882, 0.9314, 0.8187], ["Lu", 0.4178, 0.2811, 0.8262], ["Lu", 0.5727, 0.2433, 0.5422], ["Lu", 0.0142, 0.3879, 0.5421], ["O", 0.9273, 0.5972, 0.5493], ["O", 0.5407, 0.3006, 0.8792], ["O", 0.5711, 0.0611, 0.4942], ["O", 0.0261, 0.8267, 0.7047], ["Lu", 0.7349, 0.9619, 0.5381], ["O", 0.4579, 0.1429, 0.5869], ["O", 0.0571, 0.8533, 0.5049], ["O", 0.8628, 0.3815, 0.5843], ["O", 0.409, 0.872, 0.4752], ["Lu", 0.9218, 0.6525, 0.7161], ["O", 0.2475, 0.2478, 0.8753], ["Lu", 0.6627, 0.8006, 0.7439], ["O", 0.5014, 0.3084, 0.7589], ["O", 0.7602, 0.995, 0.7471], ["Lu", 0.7333, 0.5191, 0.5514], ["O", 0.7722, 0.4562, 0.9464], ["O", 0.9838, 0.1485, 0.8152], ["O", 0.0656, 0.2161, 0.5778], ["O", 0.555, 0.1876, 0.9633], ["O", 0.1589, 0.5923, 0.8427], ["O", 0.245, 0.0426, 0.5479], ["O", 0.9898, 0.3127, 0.9521], ["O", 0.0148, 0.4092, 0.7774], ["Lu", 0.1538, 0.4481, 0.6478], ["O", 0.4901, 0.1436, 0.69], ["Lu", 0.2058, 0.4754, 0.7772], ["O", 0.1979, 0.2956, 0.5029], ["Lu", 0.1381, 0.1051, 0.7748], ["O", 0.8197, 0.7007, 0.7752], ["O", 0.9727, 0.782, 0.8568], ["O", 0.6041, 0.784, 0.814], ["O", 0.3637, 0.3868, 0.4514], ["O", 0.7529, 0.2595, 0.7637], ["Lu", 0.2239, 0.4413, 0.8836], ["Lu", 0.8983, 0.9595, 0.6957], ["Lu", 0.1249, 0.1375, 0.6635], ["O", 0.7176, 0.1244, 0.5754], ["O", 0.258, 0.9614, 0.633], ["O", 0.8333, 0.5703, 0.8701], ["O", 0.2623, 0.2746, 0.6412], ["O", 0.6848, 0.6754, 0.4999], ["O", 0.6348, 0.6255, 0.9854], ["O", 0.0136, 0.3056, 0.6656], ["Lu", 0.3945, 0.9567, 0.58], ["O", 0.8021, 0.8454, 0.5878], ["O", 0.254, 0.0942, 0.7139], ["Lu", 0.4818, 0.7182, 0.5265], ["O", 0.2623, 0.4454, 0.7109], ["Lu", 0.9568, 0.511, 0.931], ["O", 0.7009, 0.3391, 0.5041], ["Lu", 0.4639, 0.6292, 0.812], ["Lu", 0.1639, 0.791, 0.8437], ["O", 0.1937, 0.9118, 0.8935], ["O", 0.9105, 0.3882, 0.4726], ["O", 0.5716, 0.8696, 0.5558]]}, "structure_after_r2scan": {"lattice_angstrom": [[11.106, 0.0, 0.0], [0.0, 11.106, 0.0], [0.0, 0.0, 30.644]], "sites_fractional": [["Si", 0.9337, 0.9838, 0.4825], ["Ge", 0.2452, 0.2676, 0.4489], ["Si", 0.9983, 0.479, 0.4461], ["Ge", 0.2772, 0.7766, 0.4466], ["Si", 0.4894, 0.9844, 0.4552], ["Ge", 0.7678, 0.2982, 0.4559], ["Si", 0.4715, 0.4854, 0.4461], ["Ge", 0.7436, 0.7517, 0.4531], ["Si", 0.1171, 0.3698, 0.399], ["Ge", 0.375, 0.1189, 0.4105], ["Si", 0.111, 0.8933, 0.4111], ["Ge", 0.3813, 0.6311, 0.4014], ["Si", 0.6246, 0.3845, 0.4061], ["Ge", 0.8785, 0.1198, 0.4209], ["Si", 0.6175, 0.8748, 0.407], ["Ge", 0.887, 0.6331, 0.4092], ["Si", 0.9928, 0.2368, 0.363], ["Ge", 0.2451, 0.9982, 0.3627], ["Si", 0.0126, 0.7562, 0.3629], ["Ge", 0.2466, 0.5023, 0.3598], ["Si", 0.5026, 0.2484, 0.3639], ["Ge", 0.7511, 0.0036, 0.3659], ["Si", 0.5063, 0.7534, 0.3592], ["Ge", 0.7515, 0.5089, 0.3624], ["Si", 0.1223, 0.125, 0.3171], ["Ge", 0.3778, 0.375, 0.3171], ["Si", 0.1223, 0.625, 0.3171], ["Ge", 0.3778, 0.875, 0.3171], ["Si", 0.6223, 0.125, 0.3171], ["Ge", 0.8778, 0.375, 0.3171], ["Si", 0.6223, 0.625, 0.3171], ["Ge", 0.8778, 0.875, 0.3171], ["Si", 0.0027, 0.0, 0.2718], ["Ge", 0.2472, 0.25, 0.2718], ["Si", 0.0027, 0.5, 0.2718], ["Ge", 0.2472, 0.75, 0.2718], ["Si", 0.5027, 0.0, 0.2718], ["Ge", 0.7472, 0.25, 0.2718], ["Si", 0.5027, 0.5, 0.2718], ["Ge", 0.7472, 0.75, 0.2718], ["Si", 0.1223, 0.375, 0.2265], ["Ge", 0.3778, 0.125, 0.2265], ["Si", 0.1223, 0.875, 0.2265], ["Ge", 0.3778, 0.625, 0.2265], ["Si", 0.6223, 0.375, 0.2265], ["Ge", 0.8778, 0.125, 0.2265], ["Si", 0.6223, 0.875, 0.2265], ["Ge", 0.8778, 0.625, 0.2265], ["Si", 0.0027, 0.25, 0.1812], ["Ge", 0.2472, 0.0, 0.1812], ["Si", 0.0027, 0.75, 0.1812], ["Ge", 0.2472, 0.5, 0.1812], ["Si", 0.5027, 0.25, 0.1812], ["Ge", 0.7472, 0.0, 0.1812], ["Si", 0.5027, 0.75, 0.1812], ["Ge", 0.7472, 0.5, 0.1812], ["Si", 0.1223, 0.125, 0.1359], ["Ge", 0.3778, 0.375, 0.1359], ["Si", 0.1223, 0.625, 0.1359], ["Ge", 0.3778, 0.875, 0.1359], ["Si", 0.6223, 0.125, 0.1359], ["Ge", 0.8778, 0.375, 0.1359], ["Si", 0.6223, 0.625, 0.1359], ["Ge", 0.8778, 0.875, 0.1359], ["Si", 0.9999, 0.0006, 0.0901], ["Ge", 0.2494, 0.2497, 0.0951], ["Si", 0.0005, 0.504, 0.0902], ["Ge", 0.2465, 0.7477, 0.0887], ["Si", 0.5056, 0.9988, 0.0903], ["Ge", 0.7451, 0.2505, 0.089], ["Si", 0.5001, 0.5011, 0.091], ["Ge", 0.7443, 0.751, 0.0898], ["Si", 0.126, 0.3716, 0.0511], ["Ge", 0.3843, 0.1353, 0.0503], ["Si", 0.1154, 0.8716, 0.0439], ["Ge", 0.3771, 0.6196, 0.0433], ["Si", 0.6126, 0.3736, 0.0447], ["Ge", 0.877, 0.1265, 0.0436], ["Si", 0.6194, 0.8731, 0.0419], ["Ge", 0.8738, 0.6262, 0.0432], ["Si", 0.0226, 0.2424, 0.0052], ["Ge", 0.2349, 0.0281, 0.0105], ["Si", 0.9759, 0.7696, 0.9971], ["Ge", 0.2648, 0.4643, 0.0009], ["Si", 0.4794, 0.2648, 0.9989], ["Ge", 0.7661, 0.9851, 0.9967], ["Si", 0.5168, 0.7259, 0.9992], ["Ge", 0.7196, 0.513, 0.9984], ["O", 0.4721, 0.0095, 0.8843], ["O", 0.1605, 0.4638, 0.5729], ["O", 0.296, 0.6455, 0.7659], ["O", 0.0418, 0.6269, 0.759], ["O", 0.3935, 0.3692, 0.5536], ["O", 0.2541, 0.6876, 0.4962], ["Lu", 0.6356, 0.7732, 0.6179], ["O", 0.3334, 0.4681, 0.8303], ["O", 0.7638, 0.9706, 0.8549], ["O", 0.8054, 0.4754, 0.7124], ["Lu", 0.7639, 0.774, 0.8345], ["O", 0.619, 0.3737, 0.5895], ["O", 0.7475, 0.7947, 0.6805], ["O", 0.7587, 0.5917, 0.6173], ["O", 0.7459, 0.2076, 0.6532], ["O", 0.9841, 0.1197, 0.7174], ["O", 0.4743, 0.5422, 0.4948], ["Lu", 0.6106, 0.1333, 0.9013], ["O", 0.5607, 0.1247, 0.8113], ["Lu", 0.258, 0.2337, 0.572], ["O", 0.1699, 0.9169, 0.7862], ["O", 0.0414, 0.6295, 0.6525], ["O", 0.9015, 0.0599, 0.5278], ["O", 0.5492, 0.4646, 0.6743], ["Lu", 0.693, 0.4266, 0.8752], ["O", 0.5536, 0.6189, 0.5786], ["O", 0.7818, 0.2586, 0.8612], ["Lu", 0.1693, 0.1152, 0.9161], ["O", 0.3737, 0.3548, 0.9802], ["Lu", 0.9813, 0.2724, 0.8576], ["O", 0.9569, 0.0371, 0.6299], ["Lu", 0.9138, 0.699, 0.6048], ["O", 0.2326, 0.2666, 0.7733], ["O", 0.8887, 0.8787, 0.9777], ["Lu", 0.3648, 0.9689, 0.6867], ["Lu", 0.581, 0.1138, 0.6323], ["O", 0.3388, 0.768, 0.5733], ["O", 0.2953, 0.781, 0.6908], ["O", 0.5388, 0.6366, 0.7438], ["O", 0.4461, 0.7725, 0.9576], ["Lu", 0.4628, 0.4744, 0.6101], ["O", 0.072, 0.7897, 0.5777], ["Lu", 0.901, 0.947, 0.9028], ["O", 0.7429, 0.0243, 0.9416], ["O", 0.5174, 0.9299, 0.6413], ["O", 0.0862, 0.5236, 0.4857], ["Lu", 0.7409, 0.4118, 0.6465], ["O", 0.48, 0.9493, 0.7456], ["Lu", 0.586, 0.1387, 0.7418], ["Lu", 0.2771, 0.4815, 0.5146], ["Lu", 0.857, 0.1794, 0.5945], ["O", 0.5784, 0.4729, 0.8154], ["O", 0.356, 0.7937, 0.8487], ["Lu", 0.3289, 0.2726, 0.7108], ["O", 0.1213, 0.1403, 0.9872], ["O", 0.3139, 0.5775, 0.6375], ["Lu", 0.0632, 0.7103, 0.5155], ["O", 0.1862, 0.4984, 0.9521], ["Lu", 0.9613, 0.5803, 0.8263], ["O", 0.9895, 0.1079, 0.8972], ["Lu", 0.2166, 0.7496, 0.6249], ["Lu", 0.3818, 0.6034, 0.7038], ["Lu", 0.6276, 0.4511, 0.7454], ["Lu", 0.7763, 0.1163, 0.8088], ["Lu", 0.1538, 0.7757, 0.7396], ["O", 0.8156, 0.8906, 0.4782], ["O", 0.0009, 0.4573, 0.8828], ["Lu", 0.3611, 0.8847, 0.9141], ["O", 0.0161, 0.6922, 0.9558], ["Lu", 0.9159, 0.3095, 0.7392], ["O", 0.303, 0.0201, 0.9591], ["Lu", 0.0755, 0.9909, 0.5694], ["Lu", 0.4668, 0.9445, 0.8178], ["Lu", 0.4536, 0.318, 0.8219], ["Lu", 0.5549, 0.2477, 0.5407], ["Lu", 0.0075, 0.3933, 0.5429], ["O", 0.9198, 0.5966, 0.5448], ["O", 0.5415, 0.3086, 0.8827], ["O", 0.5579, 0.0586, 0.4935], ["O", 0.9958, 0.8361, 0.7068], ["Lu", 0.7099, 0.9558, 0.5363], ["O", 0.4413, 0.1461, 0.5865], ["O", 0.0426, 0.9, 0.501], ["O", 0.8579, 0.3739, 0.5848], ["O", 0.4011, 0.872, 0.4741], ["Lu", 0.8946, 0.6622, 0.7138], ["O", 0.1784, 0.2719, 0.877], ["Lu", 0.6389, 0.8161, 0.7405], ["O", 0.4863, 0.3152, 0.7514], ["O", 0.7346, 0.0018, 0.7449], ["Lu", 0.7225, 0.5209, 0.5501], ["O", 0.7678, 0.4737, 0.9446], ["O", 0.9613, 0.1632, 0.8003], ["O", 0.0583, 0.2114, 0.5826], ["O", 0.5525, 0.1874, 0.9646], ["O", 0.1445, 0.6115, 0.8438], ["O", 0.2389, 0.0545, 0.5447], ["O", 0.976, 0.3236, 0.966], ["O", 0.0004, 0.4062, 0.7947], ["Lu", 0.1478, 0.4596, 0.6484], ["O", 0.4683, 0.1461, 0.6862], ["Lu", 0.1878, 0.4752, 0.7778], ["O", 0.1895, 0.2989, 0.5033], ["Lu", 0.1241, 0.1019, 0.7676], ["O", 0.7977, 0.7272, 0.7698], ["O", 0.9538, 0.7975, 0.8551], ["O", 0.5813, 0.7967, 0.8117], ["O", 0.3609, 0.3877, 0.4547], ["O", 0.7337, 0.2653, 0.7578], ["Lu", 0.204, 0.4613, 0.8843], ["Lu", 0.875, 0.9722, 0.6925], ["Lu", 0.0915, 0.1637, 0.6597], ["O", 0.685, 0.1189, 0.5706], ["O", 0.237, 0.953, 0.6263], ["O", 0.7852, 0.5925, 0.8559], ["O", 0.2505, 0.2851, 0.6417], ["O", 0.6802, 0.6852, 0.5], ["O", 0.6221, 0.6341, 0.9834], ["O", 0.0178, 0.3365, 0.6778], ["Lu", 0.3793, 0.9581, 0.5766], ["O", 0.7877, 0.8429, 0.5865], ["O", 0.2283, 0.0977, 0.7072], ["Lu", 0.4714, 0.7202, 0.5263], ["O", 0.2541, 0.4571, 0.7114], ["Lu", 0.964, 0.5056, 0.946], ["O", 0.6931, 0.3416, 0.5048], ["Lu", 0.4444, 0.6375, 0.8104], ["Lu", 0.1504, 0.8079, 0.8445], ["O", 0.1751, 0.9317, 0.894], ["O", 0.9046, 0.3883, 0.4726], ["O", 0.5548, 0.8692, 0.557]]}, "definitions": "The barrier for holes is the channel's valence edge less the insulator's, and that for electrons is the insulator's conduction edge less the channel's. By our own rule, the glass's valence edge passes over one filled level for every 20 anions, which in oxides usually puts it 0.2 to 0.7 eV under the highest, and with nitrogen can put it further. Its conduction edge passes over up to as many empty levels that are spread over fewer than ten atoms.", "run_times": ["r²SCAN and HSE06 on the channel's crystal in our DFT code (8 atoms): 40 s on 16 vCPUs (AMD EPYC).", "melt, quench and vibrations of the glass with PET-MAD, 6 runs (100 atoms): 776 to 1,995 s each on 4 vCPUs (AMD EPYC, Intel Xeon).", "r²SCAN relaxation of the glass in our DFT code, 6 runs (100 atoms): 135 to 831 s each on 16 vCPUs (AMD EPYC).", "levels of the glass in our DFT code, once with HSE06 and twice with dielectric-dependent PBE0, 6 runs (100 atoms): 531 to 915 s each on 16 vCPUs (AMD EPYC, Intel Xeon).", "melt and quench of the insulator on the channel with PET-MAD, 10 runs (219 atoms): 887 to 3,743 s each on 16 vCPUs (AMD EPYC, Intel Xeon).", "r²SCAN relaxation of the stack in our DFT code, 10 runs (219 atoms): 185 to 736 s each on 16 vCPUs (AMD EPYC, Intel Xeon)."]}